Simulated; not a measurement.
{"reaction": "[Al(H₂O)₆]³⁺ + C₄H₅NO₄²⁻ ⇌ [Al(C₄H₅NO₄)(H₂O)₃]⁺ + 3 H₂O", "what": "Binding of C₄H₅NO₄²⁻, to give Al(III) with 1 × L-aspartate, at a net charge of +1", "ligand": {"name": "L-aspartate", "as_a_neutral_molecule": "C₄H₇NO₄", "SMILES_without_its_movable_protons,_and_with_its_donors_numbered": "[NH2:1][C@@H](CC([O-:4])=[O:5])C([O-:2])=[O:3]"}, "about": "An equilibrium in water at 25 °C and infinite dilution, of the sort that decides what wet etches, cleans and polishes dissolve and keep in solution. A complex here has one central atom, and is given in its lowest form found, with whatever number of bound waters that has. Ions and ligands are crossed to fill series, so many of these species would really precipitate, polymerise or react further, or form too slowly to be seen, and none of that is considered.", "series": ["Binding of C₄H₅NO₄²⁻, to give M(III) with 1 × L-aspartate, at a net charge of +1", "Binding of L, with a charge of −2, to give Al(III) with 1 × L, at a net charge of +1", "Binding of C₄H₅NO₄²⁻, to give Al(III) with n × L-aspartate, at a net charge of +3 − 2n"], "method": {"solvent": "There are two models of the water, both inside a continuum. The fuller one gives each solute 12 explicit outer waters, beyond any that are bound to its centre. The other has no outer waters. The continuum has no hydrogen bonds, and hydrates small or highly charged ions too weakly, so without outer waters a reaction that neutralises charge is often too favourable by many powers of ten.", "structures": "The learned potential OrbMol-v2, with a cheap continuum and corrections from DFT, searched the number of bound waters, the donors, the protons' places, the shape and the conformation. The lowest forms were then relaxed in B3LYP-D4 by PySCF, in C-PCM water with SMD's radii, with def2-SVP on H to F, def2-TZVP on heavier atoms (less the main groups' f functions), and diffuse functions on N, chalcogens and halogens. They were ranked by their free energy in ωB97M-V, the main method, less 8 kJ/mol for each bound water, which is our estimate of its gain from outer waters. The lowest was given outer waters, as were any close second and any likely form with one or two more bound waters, which may last only among outer ones. The lowest of those was then taken, by that method and the potential's vibrations, or by DFT's own where those were in doubt. It's used in every method. The model with no outer waters uses the form from which that cluster was begun, which needn't be its own lowest. Except under its clusters, a species is described below as it is with no outer waters.", "outer_waters": "The learned potential searched about 250 arrangements of the outer waters on that form, and B3LYP-D4 relaxed the whole of the likeliest cluster in which the solute keeps its protons and ligands. Its vibrations are from one-sided differences of DFT's forces, less the potential's estimate of their anharmonic error. A solute X has the chemical potential of X(H₂O)₁₂, less that of (H₂O)₁₂ at a twelfth of the liquid's concentration. One minimum so stands for the liquid's many arrangements. Bound waters may come off as it relaxes, which leaves more than 12 outer ones, and those further ones are subtracted at water's own chemical potential. The solute's conformation isn't searched again among the waters, so it may keep an inner hydrogen bond that they would really open. A free ligand, or an ion with only water's ligands, usually has the mean of two or three independent searches. Any CCSD(T) value with outer waters is ωB97M-V's, plus what CCSD(T) changes in the reaction without them, in which each proton is for this counted as H₃O⁺ less H₂O. There is none if a species has another form among the waters.", "free_energies": "All methods share the terms for nuclear motion: a rigid rotor with B3LYP-D4's unscaled harmonic vibrations, from differences of its forces, with Grimme's free-rotor entropy for modes under about 100 cm⁻¹. Small imaginary wavenumbers, which waters' nearly free turns often give, count as real. The terms include the spin's multiplicity and the symmetry number, which for a complex and its clusters is that of its donors on the nearest ideal polyhedron, halved if it's chiral and its ligand isn't. A linear complex has the whole molecule's, if that is larger. Other forms, conformers and orbital degeneracy aren't counted. Solutes are at 1 mol/L, and water is the pure liquid.", "energies": "Final energies are single points by PySCF, in the def2-TZVPD basis with density fitting, in SMD's continuum of water at 25 °C, with SMD18's radii for Br and I and at least 2 Å for each metal. Elements past Kr have def2's scalar-relativistic core potentials, and there is no other relativity, no spin–orbit coupling and no counterpoise correction. The second continuum is C-PCM, with 1.2 times the van der Waals radii (1.32 Å for H, and at least 2.4 Å for metals) and no surface tensions. The values in a vacuum are on the same structures. There most ions with two or more negative charges don't bind their last electrons, which only the basis holds in. CCSD(T) is a composite estimate of its basis limit in a vacuum, with ωB97M-V's solvation energy added: Hartree–Fock in quadruple zeta, MP2's correlation extrapolated from triple and quadruple zeta (both by PySCF), and Psi4's DLPNO-CCSD(T) less its local MP2 in triple zeta, with its normal cut-offs, but for a tight one on pairs and looser ones on triples. The bases are jun-cc-pV(n+d)Z for H, B to F and Al to Cl, cc-pwCVnZ for the d block, and aug-cc-pwCVnZ less its highest diffuse shell for the heavier p block, with core potentials from Cu on. The d block's outer cores and the heavier p block's d shells are correlated, and other cores are frozen. On 14 small reactions of ours, the local approximation was 0.014 eV (0.6% of their mean size) from canonical CCSD(T) on average, and at most 0.04 eV (3%), and bound every complex a little too weakly.", "water": "With outer waters, a water molecule's chemical potential is the step from (H₂O)₁₂ to (H₂O)₁₃, by the means of about 16 searches of each. Without them, it's that of one molecule in the continuum, at 55.34 mol/L.", "properties": "Charges, spins and Wiberg's bond orders are of ωB97M-V's orbitals in SMD, in intrinsic atomic orbitals that are built on the free atoms' Hartree–Fock orbitals. The frontier levels are that calculation's too, where the lowest empty one is often a diffuse state, and the dipole is about the centre of mass.", "tests": "Of 464 species that were searched again with twice the starts, 13 came out over 14 kJ/mol lower with outer waters, which is 2.5 powers of ten in a constant, and 13 as much higher. The largest fall was 25 kJ/mol. Of 925 searches of outer waters on ions that had several, 1 ended over 25 kJ/mol above their middle one, or the lower of two. Such a stray is left out, but wouldn't be noticed in a complex with a ligand, which nearly always has only one. In 189 reactions with no outer waters, ωB97M-V/def2-QZVPPD was 2.9 kJ/mol from the main method on average (4.2% of their free energies' mean size). In 189 reactions with no outer waters, ωB97M-V by Psi4 was 0.9 kJ/mol from the main method on average (1.3% of their free energies' mean size).", "runs": "The runs below include those on rival forms, whose warnings needn't apply to the forms that are used."}, "results": [{"model": "with 12 outer waters", "equation": "[Al(H₂O)₆]³⁺ + C₄H₅NO₄²⁻ ⇌ [Al(C₄H₅NO₄)(H₂O)₃]⁺ + 3 H₂O", "known_error": "Against 553 binding constants that were measured, or follow from measured constants, ωB97M-V's values with 12 outer waters were 2.5 powers of ten off on average (50% of their mean size), with a mean error of +1.8. The other methods' average misses were: PBE0-D3(BJ) 3.3, r²SCAN-D4 2.9, CCSD(T) 2.5 (on 131). Between like-charged cases that differ only in the ion or the ligand, the 2741 changes were off by 67% of their measured mean size, and 92% of the 1754 of a power of ten or more had the right sign. Within one oxidation state, the 2708 changes were off by 67% of their measured mean size, and 92% of the 1736 of a power of ten or more had the right sign. The check of ωB97M-V, whose marks were 2 powers of ten, 50% and 85%, was missed. For the 80 with a ligand that we class, like this one, as binding by three or more donors, the mean error was +6.2, with a standard deviation of 4.0. For the 22 with this case's charges, the mean error was +1.6, with a standard deviation of 1.7. For the 10 with this ion, the mean error was +3.8, with a standard deviation of 4.7. Too few have this ligand to give an error for those.", "scatter": "Independent searches of one solute's outer waters scatter by about 6 kJ/mol, which here is a standard deviation of about 1.3 in the value.", "log₁₀ K of binding": {"ωB97M-V": 12.2, "PBE0-D3(BJ)": 14.5, "r²SCAN-D4": 12.4, "CCSD(T)": 13.8}, "agreement": "The 4 methods agree in sign, and span 2.3, or 19% of ωB97M-V's value. They share the structures and the model of the water, whose errors aren't in that spread."}, {"model": "with no outer waters", "equation": "[Al(H₂O)₆]³⁺ + C₄H₅NO₄²⁻ ⇌ [Al(C₄H₅NO₄)(H₂O)₃]⁺ + 3 H₂O", "known_error": "Against 553 binding constants that were measured, or follow from measured constants, ωB97M-V's values with no outer waters were 9.3 powers of ten off on average (185% of their mean size), with a mean error of +9.3. The other methods' average misses were: PBE0-D3(BJ) 10.0, r²SCAN-D4 10.1, LC-ωPBE-D3(BJ) 10.4, CCSD(T) 9.1 (on 188). Between like-charged cases that differ only in the ion or the ligand, the 2741 changes were off by 121% of their measured mean size, and 93% of the 1754 of a power of ten or more had the right sign. Within one oxidation state, the 2708 changes were off by 120% of their measured mean size, and 93% of the 1736 of a power of ten or more had the right sign. The check of ωB97M-V, whose marks were 2 powers of ten, 50% and 85%, was missed. For the 80 with a ligand that we class, like this one, as binding by three or more donors, the mean error was +16.8, with a standard deviation of 9.9. For the 22 with this case's charges, the mean error was +14.4, with a standard deviation of 6.3. For the 10 with this ion, the mean error was +20.4, with a standard deviation of 11.9. Too few have this ligand to give an error for those.", "log₁₀ K of binding": {"ωB97M-V": 31.4, "PBE0-D3(BJ)": 32.5, "r²SCAN-D4": 30.7, "LC-ωPBE-D3(BJ)": 33.6, "CCSD(T)": 33.0}, "agreement": "The 5 methods agree in sign, and span 2.9, or 9% of ωB97M-V's value. They share the structures and the model of the water, whose errors aren't in that spread.", "in_another_continuum": {"ωB97M-V in C-PCM": 44.8}}], "free_energy's_parts_kJ_per_mol": {"ωB97M-V energy in a vacuum": -2353.8, "ωB97M-V SMD solvation": 2210.1, "B3LYP-D4 nuclear motion, with spin and symmetry": -35.5, "total with no outer waters": -179.2, "ωB97M-V change to the model with outer waters": 109.8, "total with 12 outer waters": -69.4}, "species": [{"species": "[Al(H₂O)₆]³⁺", "spin": "singlet", "coordination_number": 6, "shape": "octahedral", "bonds_to_the_centre": [{"donor": "H₂O", "B3LYP-D4_lengths_Å": [1.901, 1.901, 1.902, 1.902, 1.902, 1.903], "ωB97M-V_bond_orders": [0.38, 0.38, 0.38, 0.38, 0.37, 0.38]}], "ωB97M-V_charges_e": {"Al": 1.6, "H₂O, on average": 0.23}, "most_positive_proton": {"on": "O", "ωB97M-V_charge_e": 0.462, "B3LYP-D4_bond_length_Å": 0.973}, "ωB97M-V_levels_eV": {"highest filled": -13.354, "lowest empty": 0.156}, "ωB97M-V_dipole_D": 2.11, "ωB97M-V_SMD_solvation_energy_kJ_per_mol": -1971.8, "CCSD_T1_diagnostic": 0.008, "B3LYP-D4_zero_point_energy_kJ_per_mol": 400.5, "B3LYP-D4_symmetric_stretch_of_the_bonds_to_the_centre_cm⁻¹": 475, "symmetry_number": 24, "searched": {"relaxations by the learned potential": 264, "constitutions ranked by DFT": 7, "forms that DFT began to relax": 2}, "its_clusters_with_outer_waters": [{"hydrogen_bonds_given_to_the_outer_waters": 12, "hydrogen_bonds_taken_from_them": 1, "ωB97M-V_charge_on_them_e": 1.05, "B3LYP-D4_bonds_to_the_centre_Å": {"H₂O": [1.897, 1.899, 1.904, 1.906, 1.91, 1.936]}, "ωB97M-V_chemical_potential_less_that_with_no_outer_waters_kJ_per_mol": -100.9}, {"hydrogen_bonds_given_to_the_outer_waters": 12, "hydrogen_bonds_taken_from_them": 1, "ωB97M-V_charge_on_them_e": 1.06, "B3LYP-D4_bonds_to_the_centre_Å": {"H₂O": [1.897, 1.903, 1.908, 1.912, 1.913, 1.917]}, "ωB97M-V_chemical_potential_less_that_with_no_outer_waters_kJ_per_mol": -102.1}, {"hydrogen_bonds_given_to_the_outer_waters": 12, "hydrogen_bonds_taken_from_them": 1, "ωB97M-V_charge_on_them_e": 1.04, "B3LYP-D4_bonds_to_the_centre_Å": {"H₂O": [1.903, 1.906, 1.907, 1.907, 1.916, 1.925]}, "ωB97M-V_chemical_potential_less_that_with_no_outer_waters_kJ_per_mol": -100.4}]}, {"species": "C₄H₅NO₄²⁻", "spin": "singlet", "most_positive_proton": {"on": "N", "ωB97M-V_charge_e": 0.29, "B3LYP-D4_bond_length_Å": 1.021}, "ωB97M-V_most_negative_donor's_charge_e": -0.79, "ωB97M-V_levels_eV": {"highest filled": -8.941, "lowest empty": 1.129}, "ωB97M-V_dipole_D": 2.37, "ωB97M-V_SMD_solvation_energy_kJ_per_mol": -837.8, "CCSD_T1_diagnostic": 0.0167, "B3LYP-D4_zero_point_energy_kJ_per_mol": 254.8, "symmetry_number": 1, "searched": {"relaxations by the learned potential": 220, "constitutions ranked by DFT": 1, "forms that DFT began to relax": 4}, "its_clusters_with_outer_waters": [{"hydrogen_bonds_given_to_the_outer_waters": 0, "hydrogen_bonds_taken_from_them": 10, "ωB97M-V_charge_on_them_e": -0.73, "ωB97M-V_chemical_potential_less_that_with_no_outer_waters_kJ_per_mol": -39.3}, {"hydrogen_bonds_given_to_the_outer_waters": 0, "hydrogen_bonds_taken_from_them": 10, "ωB97M-V_charge_on_them_e": -0.72, "ωB97M-V_chemical_potential_less_that_with_no_outer_waters_kJ_per_mol": -39.4}, {"hydrogen_bonds_given_to_the_outer_waters": 0, "hydrogen_bonds_taken_from_them": 9, "ωB97M-V_charge_on_them_e": -0.73, "ωB97M-V_chemical_potential_less_that_with_no_outer_waters_kJ_per_mol": -26.5}]}, {"species": "[Al(C₄H₅NO₄)(H₂O)₃]⁺", "spin": "singlet", "coordination_number": 6, "shape": "octahedral", "opposite_each_other": ["H₂O and amine N of C₄H₅NO₄", "H₂O and carboxyl O (like atom 2) of C₄H₅NO₄", "H₂O and carboxyl O (like atom 4) of C₄H₅NO₄"], "bonds_to_the_centre": [{"donor": "carboxyl O (like atom 4) of C₄H₅NO₄", "B3LYP-D4_lengths_Å": [1.847], "ωB97M-V_bond_orders": [0.45]}, {"donor": "carboxyl O (like atom 2) of C₄H₅NO₄", "B3LYP-D4_lengths_Å": [1.876], "ωB97M-V_bond_orders": [0.42]}, {"donor": "amine N of C₄H₅NO₄", "B3LYP-D4_lengths_Å": [2.006], "ωB97M-V_bond_orders": [0.36]}, {"donor": "H₂O", "B3LYP-D4_lengths_Å": [1.926, 1.939, 1.939], "ωB97M-V_bond_orders": [0.36, 0.35, 0.35]}], "ωB97M-V_charges_e": {"Al": 1.49, "C₄H₅NO₄": -1.15, "H₂O, on average": 0.22}, "most_positive_proton": {"on": "O", "ωB97M-V_charge_e": 0.455, "B3LYP-D4_bond_length_Å": 0.973}, "ωB97M-V_levels_eV": {"highest filled": -10.375, "lowest empty": 0.441}, "ωB97M-V_dipole_D": 24.54, "ωB97M-V_SMD_solvation_energy_kJ_per_mol": -507.1, "CCSD_T1_diagnostic": 0.0136, "B3LYP-D4_zero_point_energy_kJ_per_mol": 473.0, "symmetry_number": 1, "searched": {"relaxations by the learned potential": 264, "constitutions ranked by DFT": 32, "forms that DFT began to relax": 9}, "B3LYP-D4_harmonic_wavenumbers_cm⁻¹": "67 81 97 126 134 146 169 192 210 224 244 254 282 297 320 336 354 371 384 389 408 450 482 491 504 542 566 626 677 690 718 726 737 748 843 884 918 964 1012 1079 1123 1165 1218 1317 1334 1345 1372 1392 1405 1592 1595 1595 1611 1662 1704 3061 3122 3128 3466 3527 3727 3731 3736 3795 3799 3807", "B3LYP-D4_atoms_Å": "Al 0.000 0.000 0.000; N 1.529 -0.016 1.298; C 0.998 -0.827 2.423; C 0.068 0.029 3.294; C -1.071 0.755 2.579; O -1.082 0.778 1.280; O -1.935 1.322 3.250; C 0.232 -2.006 1.796; O -0.242 -1.756 0.615; O 0.074 -3.062 2.404; H 1.833 0.905 1.629; H 2.362 -0.465 0.906; H 1.807 -1.223 3.050; H 0.670 0.806 3.795; H -0.367 -0.589 4.092; O 0.481 1.759 -0.660; O 1.048 -0.674 -1.486; O -1.535 -0.140 -1.154; H 0.480 1.954 -1.613; H 0.076 2.522 -0.214; H 1.843 -0.211 -1.804; H 1.243 -1.626 -1.507; H -2.340 0.354 -0.925; H -1.436 -0.104 -2.121", "its_clusters_with_outer_waters": [{"hydrogen_bonds_given_to_the_outer_waters": 8, "hydrogen_bonds_taken_from_them": 4, "ωB97M-V_charge_on_them_e": 0.36, "B3LYP-D4_bonds_to_the_centre_Å": {"carboxyl O (like atom 4) of C₄H₅NO₄": [1.872], "carboxyl O (like atom 2) of C₄H₅NO₄": [1.913], "amine N of C₄H₅NO₄": [2.016], "H₂O": [1.894, 1.899, 1.936]}, "ωB97M-V_chemical_potential_less_that_with_no_outer_waters_kJ_per_mol": -53.5}], "the_first_cluster's_B3LYP-D4_atoms_Å": "Al 0.000 0.000 0.000; N 1.588 0.240 1.217; C 1.199 -0.441 2.470; C 0.245 0.438 3.288; C -0.993 0.952 2.562; O -1.053 0.872 1.279; O -1.906 1.463 3.234; C 0.519 -1.751 2.050; O -0.100 -1.677 0.916; O 0.565 -2.764 2.751; H 1.854 1.216 1.389; H 2.420 -0.236 0.838; H 2.072 -0.684 3.089; H 0.797 1.328 3.634; H -0.080 -0.096 4.192; O 0.276 1.667 -0.945; O 1.088 -0.816 -1.326; O -1.595 -0.369 -0.953; H 0.444 1.540 -1.909; H -0.491 2.333 -0.888; H 1.107 -0.461 -2.246; H 1.375 -1.765 -1.298; H -2.374 0.244 -0.835; H -1.562 -0.642 -1.911; O 1.906 -3.339 -1.119; H 1.678 -3.950 -0.357; H 2.539 -3.810 -1.681; O 3.689 -1.751 0.541; H 3.143 -2.303 -0.055; H 4.455 -1.497 0.006; O -4.302 1.618 1.942; H -4.692 2.486 2.129; H -3.429 1.617 2.416; O -1.906 -3.523 -0.038; H -2.793 -3.147 0.061; H -1.287 -2.873 0.375; O 0.602 0.663 -3.490; H 1.123 0.824 -4.290; H -0.148 0.075 -3.742; O 2.134 3.234 0.584; H 1.578 2.787 -0.084; H 2.995 3.343 0.154; O 1.297 -4.870 0.977; H 0.486 -5.393 0.772; H 1.006 -4.223 1.653; O -0.634 -3.603 -2.517; H 0.277 -3.538 -2.164; H -1.187 -3.605 -1.702; O -1.721 3.319 -0.803; H -2.493 2.699 -0.817; H -1.809 3.866 -1.598; O -1.384 -1.202 -3.480; H -1.090 -2.125 -3.236; H -2.197 -1.302 -3.998; O -3.601 1.354 -0.631; H -4.385 1.284 -1.195; H -3.930 1.439 0.308; O -1.118 -6.105 0.417; H -1.519 -5.221 0.240; H -1.133 -6.564 -0.436"}], "run_times": ["a search by a learned potential (OrbMol-v2, with a cheap continuum), with single points by B3LYP-D4 in C-PCM water in PySCF, 2 runs (3 to 22 atoms): 18 to 154 s each on 8 vCPUs (AMD EPYC).", "relaxation of the likeliest forms by B3LYP-D4 in C-PCM water, in PySCF, 2 runs (14 to 19 atoms): 170 to 181 s each on 8 vCPUs (AMD EPYC, Intel Xeon).", "a search by a learned potential (OrbMol-v2, with a cheap continuum), with single points and forces by B3LYP-D4 in C-PCM water in PySCF (22 atoms): 209 s on 8 vCPUs (AMD EPYC).", "relaxation of the likeliest forms by B3LYP-D4 in C-PCM water, in PySCF (3 atoms): 17 s on 4 vCPUs (AMD EPYC).", "vibrations by B3LYP-D4 in C-PCM water, in PySCF, 2 runs (3 to 14 atoms): 5 to 383 s each on 4 vCPUs (AMD EPYC).", "def2-TZVPD single points in PySCF, in four functionals in SMD water, and in ωB97M-V also in C-PCM and a vacuum, 8 runs (3 to 24 atoms): 11 to 1,292 s each on 4 vCPUs (AMD EPYC, Intel Xeon).", "vibrations by B3LYP-D4 in C-PCM water, in PySCF, 2 runs (19 to 24 atoms): 289 to 885 s each on 16 vCPUs (AMD EPYC, Intel Xeon).", "a search of outer waters by a learned potential (OrbMol-v2, with a cheap continuum), 7 runs (50 to 60 atoms): 811 to 1,395 s each on 32 vCPUs (AMD EPYC).", "relaxation with outer waters by B3LYP-D4 in C-PCM water, in PySCF, 7 runs (50 to 60 atoms): 674 to 1,426 s each on 16 vCPUs (AMD EPYC).", "vibrations with outer waters by B3LYP-D4 in C-PCM water, in PySCF, 15 runs (50 to 60 atoms): 1,086 to 3,136 s each on 32 vCPUs (AMD EPYC, Intel Xeon).", "def2-TZVPD single points in PySCF, in three functionals in SMD water, 6 runs (50 to 55 atoms): 799 to 2,255 s each on 16 vCPUs (AMD EPYC, Intel Xeon).", "a search by a learned potential (OrbMol-v2, with a cheap continuum), with single points by B3LYP-D4 in C-PCM water in PySCF (14 atoms): 105 s on 16 vCPUs (AMD EPYC).", "a search by a learned potential (OrbMol-v2, with a cheap continuum), with single points and forces by B3LYP-D4 in C-PCM water in PySCF (30 atoms): 928 s on 16 vCPUs (AMD EPYC).", "relaxation of the likeliest forms by B3LYP-D4 in C-PCM water, in PySCF (30 atoms): 940 s on 16 vCPUs (AMD EPYC).", "def2-TZVPD single points in PySCF, in four functionals in SMD water, and in ωB97M-V also in C-PCM and a vacuum, 2 runs (27 atoms): 545 to 777 s each on 8 vCPUs (AMD EPYC).", "def2-TZVPD single points in PySCF, in three functionals in SMD water (60 atoms): 1,258 s on 32 vCPUs (Intel Xeon)."]}